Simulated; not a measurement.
{"formula": "Y3PdO", "space_group": "Cmcm", "property": "electric field gradients and quadrupole couplings", "method": {"name": "r²SCAN", "program": "dft", "known_error": "In our tests on 74 crystals, 83 quadrupole couplings of various elements lay typically 10% from the measured ones, and within 25% four times in five, though small ones can be far off."}, "notes": ["The gradients are for atoms at rest. Vzz is the tensor's principal value of largest size. A coupling is the size of eQVzz/h, for the isotope's tabulated quadrupole moment Q (Stone, IAEA, INDC(NDS)-0833, 2021). A site's number counts its element's sites in the structure's order."], "caution": "Some of these results are doubtful; see the notes after them.", "values": {"sites": {"Y1": {"Vzz_1e21_V_per_m2": -5.47, "asymmetry": 0.45}, "Y2": {"Vzz_1e21_V_per_m2": 1.75, "asymmetry": 0.14}, "Pd": {"Vzz_1e21_V_per_m2": null}, "O": {"Vzz_1e21_V_per_m2": 1.2, "asymmetry": 0.51, "Vzz_axis": "along a", "isotope": "17O", "quadrupole_coupling_size_MHz": 0.743, "highest_NQR_line_MHz": 0.213}}}, "structure": {"cell": {"a": 3.655, "b": 12.256, "c": 9.282}, "sites": [["Y", "4c", 0, 0.0625, 0.25], ["Y", "8f", 0, 0.3713, 0.0635], ["Pd", "4c", 0, 0.752, 0.25], ["O", "4a", 0, 0, 0]], "relaxed_in": "r²SCAN", "starting_structure": "a calculated one from the Alexandria database"}, "ground_state": {"method": "r²SCAN", "program": "dft", "energy_above_hull_meV_per_atom": 59, "magnetic_order": "none", "kind_of_order_is_decided_in_this_method": false}, "notes_on_the_results": {"notes": ["In 10²¹ V/m², Vzz comes out as +8.44 (asymmetry 0.46) at Pd. That isn't given as a value, since it's what is left of large parts that cancel, on which our codes have disagreed.", "By Löwdin's projections, O's p orbital along the axis of Vzz holds 1.65 electrons, and the two across it 1.67 each on average. These counts move charge from anions to cations, so they compare only between sites with like neighbours, and to about 0.03 electron. In our tests an imbalance of under 0.2 electron followed the gradient poorly.", "At Y1 and Y2, a coarser mesh of k-points may change the gradient by up to a quarter, or by 0.04 × 10²¹ V/m² where it is small.", "The remaining notes are on the crystal's structure and ground state.", "The magnetic order is undecided, since the lowest states are too close to rank with confidence."]}, "run_times": {"this_property": ["r²SCAN single point with electric field gradients, 2 runs (10 atoms): 11 s (1,920 k-points) and 12 s (960 k-points) on 16 vCPUs (AMD EPYC).", "r²SCAN single point (10 atoms, 432 k-points): 34 s on 4 vCPUs (AMD EPYC).", "Together these used 8.4 vCPU-minutes."]}}